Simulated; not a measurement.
{"formula": "Sc5As4Te", "space_group": "Immm", "property": "plasma frequency and Fermi velocity", "method": {"name": "r²SCAN", "program": "The DFT code and BoltzTraP2 26.3.1", "known_error": "In our tests on 28 metals, its plasma frequencies missed the measured ones by 13% in the median and were mostly too high, most of all in the magnets Fe and FeSn, at 1.7 and 2.6 times the measured."}, "notes": ["BoltzTraP2 interpolated the bands from 420 irreducible k-points. The sums over the Fermi surface are at 300 K, without spin–orbit coupling. The plasma frequency is Drude's, unscreened. All electrons are taken to have one mean free path λ, which isn't calculated. Correlations that make electrons heavier are left out."], "structure": {"cell": {"a": 3.915, "b": 5.574, "c": 19.673}, "sites": [["Sc", "2a", 0, 0, 0], ["Sc", "4i", 0, 0, 0.1982], ["Sc", "4i", 0, 0, 0.3873], ["As", "4j", 0.5, 0, 0.0997], ["As", "4j", 0.5, 0, 0.2963], ["Te", "2d", 0.5, 0, 0.5]], "relaxed_in": "r²SCAN", "starting_structure": "a calculated one from the Alexandria database"}, "values": {"plasma_frequency_eV": 3.06, "rms_fermi_velocity_1e5_m_per_s": 6.01, "resistivity_times_mean_free_path_1e-16_ohm_m2": 32.6, "lowest_plasma_frequency_eV": 2.45, "highest_plasma_frequency_eV": 3.46, "resistivity_times_mean_free_path_along_best_axis_1e-16_ohm_m2": 26.6, "resistivity_times_mean_free_path_along_worst_axis_1e-16_ohm_m2": 48.1}, "ground_state": {"method": "r²SCAN", "program": "dft", "energy_above_hull_meV_per_atom": 31, "magnetic_order": "none"}, "notes_on_the_results": {"notes": ["The plasma frequency is 3.46 eV along b, 3.19 along a and 2.45 along c, with a root mean square of 3.06.", "The resistivity times λ is 26.6 × 10⁻¹⁶ Ω m² along b, 29.6 along a and 48.1 along c, with a harmonic mean of 32.6."]}, "run_times": {"this_property": ["r²SCAN single point with band energies, 5 runs (10 atoms, 240 k-points): from 9 s (bands at 65 k-points) to 17 s (bands at 320 k-points) on 16 vCPUs (AMD EPYC), summing to 67 s.", "BoltzTraP2, band interpolation and Boltzmann transport, 3 runs (10 atoms, 7 bands): from 5 s (65 irreducible k-points) to 6 s (420 irreducible k-points) on 4 vCPUs (Intel Xeon), summing to 17 s.", "Together these used 19 vCPU-minutes."]}}